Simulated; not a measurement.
{"formula": "FeS2", "space_group": "Pa-3", "property": "sound speeds, the Debye temperature, and rough estimates of the thermal conductivity", "method": {"name": "Christoffel's equation for sound, starting from the crystal as relaxed in RPBE", "program": "dft", "run_in": "RPBE", "by_quantity": ["Debye temperature, longitudinal speed of sound, transverse speed of sound: RPBE, from the elastic constants"], "in_general": "The elastic constants, from strained cells in the ground state's own method, give the speeds and the Debye temperature. Cahill's model gives the conductivity of a glass, and Slack's formula a rough one for the crystal, with no scattering calculated and the anharmonicity guessed from Poisson's ratio. In our test on 51 measured crystals, with r²SCAN's elastic constants, Slack's was typically off by a factor of 2.6, either way. The ground state's own program gives the stresses. Our own scripts fit the elastic constants to them, and apply the published formulas."}, "structure": {"cell": {"a": 5.447}, "sites": [["Fe", "4a", 0, 0, 0], ["S", "8c", 0.3832, 0.3832, 0.3832]], "relaxed_in": "RPBE", "starting_structure": "a measured one from the Crystallography Open Database"}, "values": {"longitudinal_sound_speed_of_a_polycrystal_in_km/s": 7.97, "shear_sound_speed_of_a_polycrystal_in_km/s": 5.09, "Debye_mean_of_the_sound_speeds_in_km/s": 5.56, "highest_sound_speed_in_any_direction_in_km/s": 8.64, "lowest_sound_speed_in_any_direction_in_km/s": 4.63, "acoustic_impedance_of_a_polycrystal_in_MRayl": 39.3, "Debye_temperature_from_the_elastic_constants_in_K": 696, "least_lattice_thermal_conductivity_at_300_K_by_Cahill's_model_in_W/(m_K)": 1.36, "lattice_thermal_conductivity_at_300_K_by_Slack's_formula_in_W/(m_K)": 53.7}, "notes_on_the_results": {"notes": ["Sound, from the elastic constants by the DFT code's RPBE: in a polycrystal 7.97 km/s lengthwise and 5.09 in shear, from a bulk modulus of 143 GPa, a shear modulus of 128 GPa and a density of 4.93 g/cm³. Its acoustic impedance is 39.3 MRayl.", "The three waves' speeds in km/s are 8.64, 4.63 and 4.63 along a. Over all directions they range from 4.63 to 8.64.", "Debye temperature: 696 K, from a mean speed of 5.56 km/s, which is over the single crystal's directions and weights the slowest waves most.", "Cahill's model gives 1.36 W/(m K) at 300 K for the conductivity that its lattice would have as a glass, which is roughly the least that it could have.", "Slack's formula gives 54 W/(m K) at 300 K, for 12 atoms in the primitive cell and a Grüneisen parameter of 1.13, which is only guessed from Poisson's ratio, 0.16. No scattering of phonons was calculated."]}, "run_times": {"this_calculation": ["RPBE relaxation in a fixed cell for the elastic constants, 2 runs (12 atoms, 13×13×13 k-mesh, 3 steps): 46 to 73 s each on 16 vCPUs."]}}